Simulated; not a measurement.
{"material": "amorphous Hf₀.₈Ti₀.₂O₂ on 4H-SiC", "family": "amorphous insulators on GaN and silicon carbide", "design": {"channel": "4H-SiC", "host": "Hf", "guest": "Ti", "share": 0.2, "nitrogen": 0}, "what": "one cell of amorphous Hf₀.₈Ti₀.₂O₂", "formula": "Hf28Ti7O70", "method": "Quenched from the melt with the learned potential PET-MAD, which also gave the vibrations, and relaxed with its cell in r²SCAN (our DFT code). The gap with vibrations is from one snapshot, so its difference from the gap at rest is noisy. A gap is at Γ. It passes over one filled level for every 20 anions, and up to as many empty ones that are spread over fewer than ten atoms. The optical permittivity is from r²SCAN in VASP.", "check_against_measurements": {"summary": "Barriers for holes were compared with 18 photoemission values from three groups, mostly of simple oxides on GaN. A change of insulator within one group's values was 0.63 eV off, against 1.03 eV for predicting no change, but among the metal oxides alone it was hardly better than predicting no change. Barriers for electrons failed the same check (1.6 eV off, no better than no change), and oxynitrides, the interface's own dipole and the other properties are unchecked.", "properties": {"barrier for holes": {"bar": "missed, with an error in a change of 0.63 eV, where 0.5 was allowed and predicting no change gives 1.03", "least_change_taken_as_resolved": "0.65 eV"}}, "failed": {"barrier for electrons": "an error in a change of 1.63 eV, against a bar of 0.50 and 1.60 for predicting no change"}}, "known_limit": "Against 12 measured cases on GaN and SiC, ten of this method's conduction edges were within about 0.8 eV, as often high as low. MgO's was about 3 eV too low, and that of an oxide of Al and Ti 1.5 eV too high. So a change in the barrier for electrons between insulators was no better than predicting none.", "caveats": ["By our own rule, a cell is partly crystallised if its cations' strongest Bragg peak is over half a perfect crystal's. Glassy ones have 0.15 to 0.4 of it, and some lie between.", "The hybrid's gaps of these glasses can miss those of real films by about 2 eV either way. Silica's is 9.9 eV against a measured 8.9 (Afanas'ev and Stesmans, 2000), and MgO's barriers on GaN are 2.3 eV for holes and 0.1 for electrons, against a measured 1.2 and 2.8 (Supardan and colleagues, 2019)."], "quench_ps": 14.1, "partly_crystallised": false, "density_g_cm3": 8.4, "optical_permittivity_zz": 4.473, "gap_ev": {"r2scan": 3.816, "hse06": 5.093, "dielectric_dependent_pbe0": 5.599, "dielectric_dependent_pbe0_with_vibrations": 4.984}, "cations": {"Hf": {"anions_around": 6.786, "median_bond_angstrom": 2.133}, "Ti": {"anions_around": 5.571, "median_bond_angstrom": 1.935}}, "largest_force_left_ev_angstrom": 0.034, "structure_from_learned_potential": {"lattice_angstrom": [[10.949, 0.0, 0.0], [0.0, 10.949, 0.0], [0.0, 0.0, 10.949]], "sites_fractional": [["O", 0.2992, 0.6424, 0.5536], ["Hf", 0.824, 0.4502, 0.9863], ["Hf", 0.4248, 0.7745, 0.1528], ["O", 0.7841, 0.1322, 0.7294], ["Hf", 0.1628, 0.5257, 0.4908], ["Hf", 0.3938, 0.0305, 0.6197], ["O", 0.3323, 0.4638, 0.8604], ["O", 0.6352, 0.1928, 0.0633], ["O", 0.9897, 0.1907, 0.5871], ["O", 0.6111, 0.9912, 0.4609], ["O", 0.2975, 0.2633, 0.3225], ["O", 0.1367, 0.1331, 0.1893], ["O", 0.9453, 0.469, 0.1437], ["Ti", 0.0885, 0.0634, 0.6338], ["O", 0.2041, 0.9227, 0.2688], ["Ti", 0.6793, 0.0759, 0.5877], ["Hf", 0.3127, 0.0867, 0.2682], ["Hf", 0.5686, 0.3042, 0.2039], ["Hf", 0.6514, 0.6669, 0.9209], ["Hf", 0.7634, 0.5484, 0.2573], ["O", 0.4288, 0.3716, 0.1161], ["O", 0.7673, 0.773, 0.4448], ["O", 0.241, 0.3865, 0.5691], ["O", 0.3808, 0.7531, 0.3424], ["O", 0.0968, 0.975, 0.4873], ["Hf", 0.3633, 0.7339, 0.7136], ["Hf", 0.9526, 0.8424, 0.5144], ["O", 0.2965, 0.8689, 0.601], ["O", 0.2956, 0.8034, 0.0188], ["Ti", 0.3292, 0.3167, 0.9688], ["O", 0.1632, 0.9715, 0.9235], ["O", 0.0553, 0.7927, 0.128], ["O", 0.2037, 0.3777, 0.1059], ["O", 0.5063, 0.6357, 0.792], ["O", 0.0891, 0.7299, 0.4601], ["Hf", 0.116, 0.7819, 0.9448], ["O", 0.736, 0.042, 0.2003], ["Hf", 0.3492, 0.9674, 0.9499], ["Hf", 0.6301, 0.1681, 0.859], ["O", 0.7647, 0.0393, 0.9382], ["O", 0.3415, 0.0145, 0.4325], ["O", 0.779, 0.9329, 0.6137], ["O", 0.4987, 0.135, 0.2393], ["Hf", 0.5081, 0.4436, 0.786], ["Hf", 0.0583, 0.3226, 0.2108], ["O", 0.9091, 0.6584, 0.2756], ["O", 0.5259, 0.0344, 0.957], ["O", 0.0744, 0.5322, 0.6617], ["O", 0.6309, 0.4767, 0.9173], ["Hf", 0.6988, 0.7477, 0.6157], ["O", 0.5203, 0.7442, 0.5726], ["O", 0.3402, 0.4952, 0.3759], ["O", 0.749, 0.6085, 0.0779], ["O", 0.727, 0.3859, 0.156], ["O", 0.5555, 0.3531, 0.3811], ["Hf", 0.8885, 0.5406, 0.6984], ["O", 0.084, 0.5959, 0.9856], ["Hf", 0.0345, 0.9597, 0.2151], ["Hf", 0.7128, 0.9127, 0.3369], ["O", 0.2432, 0.1027, 0.6833], ["O", 0.7887, 0.2757, 0.9102], ["O", 0.585, 0.87, 0.2196], ["Hf", 0.3812, 0.3255, 0.4743], ["O", 0.6266, 0.3174, 0.7139], ["O", 0.2982, 0.1498, 0.0035], ["O", 0.4603, 0.1906, 0.556], ["O", 0.9772, 0.2642, 0.0479], ["O", 0.5423, 0.7638, 0.0191], ["O", 0.9668, 0.0316, 0.0633], ["O", 0.9962, 0.9321, 0.6827], ["Hf", 0.1083, 0.1451, 0.9741], ["Ti", 0.901, 0.253, 0.7579], ["Hf", 0.6635, 0.3866, 0.5427], ["O", 0.6041, 0.6036, 0.3277], ["O", 0.3987, 0.9675, 0.1375], ["O", 0.9144, 0.2148, 0.2755], ["O", 0.7081, 0.8026, 0.798], ["O", 0.3993, 0.9006, 0.7883], ["O", 0.9073, 0.9312, 0.344], ["O", 0.9625, 0.4123, 0.8359], ["O", 0.8545, 0.3694, 0.6269], ["O", 0.211, 0.6847, 0.806], ["O", 0.052, 0.3843, 0.3941], ["Hf", 0.1463, 0.4952, 0.8402], ["Hf", 0.2406, 0.8393, 0.434], ["Hf", 0.4654, 0.6214, 0.4448], ["Ti", 0.3058, 0.4732, 0.2067], ["O", 0.4907, 0.4664, 0.5795], ["O", 0.9502, 0.8248, 0.8938], ["O", 0.734, 0.2095, 0.496], ["O", 0.1496, 0.5553, 0.2651], ["O", 0.3678, 0.6002, 0.1395], ["O", 0.0101, 0.1382, 0.8137], ["Hf", 0.9047, 0.2838, 0.4467], ["Hf", 0.844, 0.9343, 0.8052], ["O", 0.7112, 0.5598, 0.6216], ["O", 0.5657, 0.0576, 0.7119], ["Hf", 0.8261, 0.1537, 0.0774], ["O", 0.4692, 0.2763, 0.8788], ["Ti", 0.0295, 0.6217, 0.1717], ["Ti", 0.5712, 0.0288, 0.1228], ["O", 0.8251, 0.5897, 0.8603], ["O", 0.1749, 0.3083, 0.8887], ["O", 0.7953, 0.4321, 0.406], ["O", 0.8927, 0.7134, 0.6356]]}, "structure_after_r2scan": {"lattice_angstrom": [[11.229, 0.125, 0.197], [0.125, 10.806, -0.157], [0.197, -0.157, 10.519]], "sites_fractional": [["O", 0.3088, 0.6551, 0.5395], ["Hf", 0.8553, 0.4451, 0.9963], ["Hf", 0.4218, 0.784, 0.1428], ["O", 0.7897, 0.1087, 0.7279], ["Hf", 0.1629, 0.5434, 0.4872], ["Hf", 0.4045, 0.0293, 0.6098], ["O", 0.3346, 0.4653, 0.8608], ["O", 0.6353, 0.2073, 0.0668], ["O", 0.9972, 0.1908, 0.5932], ["O", 0.5805, 0.9987, 0.4693], ["O", 0.2707, 0.2637, 0.3539], ["O", 0.1378, 0.141, 0.1875], ["O", 0.9493, 0.4751, 0.1667], ["Ti", 0.0879, 0.0524, 0.6355], ["O", 0.2132, 0.9235, 0.2569], ["Ti", 0.6876, 0.0691, 0.5853], ["Hf", 0.3062, 0.0974, 0.2648], ["Hf", 0.5715, 0.3358, 0.2105], ["Hf", 0.6642, 0.656, 0.9189], ["Hf", 0.7663, 0.5611, 0.2717], ["O", 0.4311, 0.3943, 0.1164], ["O", 0.6861, 0.7215, 0.3945], ["O", 0.2418, 0.4233, 0.609], ["O", 0.4008, 0.7584, 0.3361], ["O", 0.0916, 0.973, 0.4667], ["Hf", 0.3701, 0.7382, 0.7147], ["Hf", 0.9561, 0.8361, 0.4936], ["O", 0.2875, 0.875, 0.6061], ["O", 0.3217, 0.8028, 0.9797], ["Ti", 0.3277, 0.3216, 0.9661], ["O", 0.1674, 0.9681, 0.9393], ["O", 0.0646, 0.7912, 0.1375], ["O", 0.2105, 0.374, 0.1096], ["O", 0.5103, 0.6429, 0.8022], ["O", 0.1051, 0.7284, 0.4513], ["Hf", 0.1316, 0.7695, 0.9474], ["O", 0.7211, 0.0664, 0.2267], ["Hf", 0.3534, 0.9799, 0.9383], ["Hf", 0.6353, 0.1715, 0.8638], ["O", 0.7658, 0.0411, 0.9585], ["O", 0.343, 0.0159, 0.4269], ["O", 0.7716, 0.9115, 0.5437], ["O", 0.4752, 0.1645, 0.225], ["Hf", 0.5106, 0.4479, 0.7921], ["Hf", 0.0688, 0.3312, 0.2241], ["O", 0.9157, 0.6694, 0.3032], ["O", 0.5313, 0.038, 0.9538], ["O", 0.0588, 0.5532, 0.6494], ["O", 0.6362, 0.4753, 0.9181], ["Hf", 0.6937, 0.7422, 0.6042], ["O", 0.5164, 0.7451, 0.5775], ["O", 0.3468, 0.4956, 0.3726], ["O", 0.771, 0.6045, 0.0857], ["O", 0.7489, 0.374, 0.1585], ["O", 0.5449, 0.3158, 0.402], ["Hf", 0.8833, 0.5352, 0.6863], ["O", 0.0835, 0.5867, 0.9806], ["Hf", 0.04, 0.9685, 0.223], ["Hf", 0.6988, 0.9156, 0.3414], ["O", 0.2295, 0.0853, 0.6907], ["O", 0.7987, 0.2767, 0.9079], ["O", 0.5821, 0.8901, 0.2095], ["Hf", 0.3703, 0.334, 0.4938], ["O", 0.6246, 0.3109, 0.7114], ["O", 0.2961, 0.1551, 0.0009], ["O", 0.4087, 0.2092, 0.6094], ["O", 0.9788, 0.278, 0.0511], ["O", 0.557, 0.714, 0.0531], ["O", 0.9649, 0.04, 0.075], ["O", 0.9771, 0.9219, 0.667], ["Hf", 0.1094, 0.1474, 0.9748], ["Ti", 0.9061, 0.2458, 0.7614], ["Hf", 0.6582, 0.3803, 0.5404], ["O", 0.5844, 0.526, 0.2951], ["O", 0.3989, 0.974, 0.1284], ["O", 0.9268, 0.2087, 0.2808], ["O", 0.7262, 0.8052, 0.7899], ["O", 0.4172, 0.9112, 0.772], ["O", 0.8954, 0.9175, 0.3305], ["O", 0.9764, 0.399, 0.8178], ["O", 0.8419, 0.3597, 0.634], ["O", 0.2148, 0.6742, 0.7927], ["O", 0.0467, 0.387, 0.4166], ["Hf", 0.1566, 0.4835, 0.8057], ["Hf", 0.2513, 0.8406, 0.4297], ["Hf", 0.4771, 0.6227, 0.4349], ["Ti", 0.305, 0.4876, 0.2013], ["O", 0.491, 0.4742, 0.5813], ["O", 0.9707, 0.822, 0.8973], ["O", 0.739, 0.199, 0.4914], ["O", 0.1422, 0.5396, 0.2783], ["O", 0.3188, 0.6301, 0.1361], ["O", 0.0042, 0.1166, 0.8184], ["Hf", 0.9069, 0.2807, 0.4558], ["Hf", 0.8581, 0.9338, 0.8271], ["O", 0.701, 0.5568, 0.6353], ["O", 0.5695, 0.0676, 0.7066], ["Hf", 0.8227, 0.1683, 0.1017], ["O", 0.4753, 0.2803, 0.8878], ["Ti", 0.0306, 0.6267, 0.1865], ["Ti", 0.5662, 0.0487, 0.1275], ["O", 0.8377, 0.583, 0.8605], ["O", 0.1803, 0.305, 0.878], ["O", 0.794, 0.4315, 0.4113], ["O", 0.8751, 0.6944, 0.5821]]}, "run_times": ["r²SCAN and HSE06 on the channel's crystal in our DFT code (8 atoms): 8 s on 16 vCPUs (Intel Xeon).", "melt, quench and vibrations of the glass with PET-MAD, 6 runs (105 atoms): 1,038 to 2,885 s each on 4 vCPUs (AMD EPYC, Intel Xeon).", "r²SCAN relaxation of the glass in our DFT code, 6 runs (105 atoms): 262 to 854 s each on 16 vCPUs (AMD EPYC, Intel Xeon).", "levels of the glass in our DFT code, once with HSE06 and twice with dielectric-dependent PBE0, 6 runs (105 atoms): 416 to 771 s each on 16 vCPUs (AMD EPYC, Intel Xeon).", "melt and quench of the insulator on the channel with PET-MAD, 10 runs (270 atoms): 1,219 to 1,654 s each on 16 vCPUs (AMD EPYC).", "r²SCAN relaxation of the stack in our DFT code, 10 runs (366 atoms): 202 to 742 s each on 16 vCPUs (AMD EPYC, Intel Xeon)."]}